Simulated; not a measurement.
{"formula": "Ir3Si", "space_group": "I4/mcm", "property": "dilute substitutional solute", "of": {"solute": "Zr"}, "method": {"name": "r²SCAN supercell, relaxed in a fixed cell and corrected for its strain", "program": "dft", "known_error": "In pure non-magnetic metals, plain r²SCAN missed 22 measured heats of solution by 0.13 eV on average and up to 0.5, 32 changes of volume by 0.6 Å³ and up to 3.8, with transition metals' the worst, and 18 bindings with a vacancy by 0.07 eV and up to 0.2, and all three heats at saturation were 0.3 to 0.7 eV too high; no compound was checked."}, "notes": ["One atom of Zr took the place of one of Si or Ir in a supercell of 64 atoms that repeats every 10.5 Å, and the atoms were relaxed in the fixed cell. Each of three unlike sites was calculated.", "An element's sites are numbered in the order in which the structure lists them.", "The values leave out spin–orbit coupling."], "structure": {"cell": {"a": 5.244, "c": 7.978}, "sites": [["Ir", "4a", 0, 0, 0.25], ["Ir", "8h", 0.184, 0.684, 0], ["Si", "4b", 0, 0.5, 0.25]], "relaxed_in": "r²SCAN", "starting_structure": "a calculated one from the Materials Project"}, "values": {"replaces": "Si", "heat_of_solution_from_its_element_eV": -1.6, "chemical_potential_of_the_replaced_atom_for_that_heat_from_its_element_eV": -1.7, "heat_of_solution_at_saturation_eV": 1.61, "change_of_volume_Å3_per_solute_atom": 9.1}, "ground_state": {"method": "r²SCAN", "program": "dft", "energy_above_hull_meV_per_atom": 29, "magnetic_order": "none"}, "notes_on_the_results": {"notes": ["Its heat of solution on Si is −1.60 eV, counted from ω-Zr (space group P6/mmm, lower in r²SCAN than its usual form), so dissolving it gives off heat. By these energies the host lies above a mixture of other phases, and so can't grow in equilibrium. The conditions that those would set stand in for its growth, with a chemical potential, counted from the element at 0 K, of −1.70 eV for Si. The heat would be −1.13 eV on Ir2 and −1.11 eV on Ir1. At saturation the heat on Si is 1.61 eV, with chemical potentials, counted from the elements at 0 K, of −3.21 eV for Zr and −1.70 eV for Si, in equilibrium with elemental Ir, solid Ir₃Si₂ (structure by analogy) and solid ZrIr₃ from the Materials Project. That heat depends on how stable solid Ir₃Si₂ really is, for which only a predicted structure was used. The higher the heat at saturation, the less dissolves. The host lies 29 meV per atom above its competing phases of other formulas, and is taken as level with them for the chemical potentials, which is a convention: setting them by the host and some of those phases could move a heat by many times that much.", "With the Zr on Si, relaxing moves the nearest atoms: 8 Ir by 0.12 Å outwards on average. The Zr stays on the site, and as nearest neighbours has 12 Ir at 2.59 to 3.05 Å. By the cell's stress and the host's bulk modulus, each atom of Zr would swell the crystal by 9.1 Å³, or 66% of a mean atom's volume. For the fixed cell's strain, 0.06 eV has been taken off its energy there. For a large misfit, larger cells changed the heats by up to 0.2 eV in our three tests, and may change them by more. The Zr has next to no moment.", "On Ir2 the Zr would change the volume by +7.5 Å³, and has 9 Ir at 2.67 to 2.81 Å and 4 Si at 2.71 to 2.98 Å. On Ir1 it would change the volume by +7.5 Å³, and has 8 Ir at 2.76 Å and 4 Si at 2.80 Å.", "No site between the atoms was calculated. Each cell was relaxed again after the Zr had been pushed 0.3 Å off its place, so that no symmetry could hold it. That gained no more than 0.02 eV. A lower form may still have been missed. Zero-point motion and the entropy of vibrations are left out."]}, "run_times": {"this_property": ["Choice of a supercell: 4 s on 16 vCPUs (AMD EPYC).", "r²SCAN single point (8 atoms, 1,600 k-points): 16 s on 4 vCPUs (AMD EPYC).", "r²SCAN single point, 2 runs (8 atoms, 1,600 k-points): 17 to 18 s each on 4 vCPUs (AMD EPYC).", "r²SCAN single point, 6 runs (64 atoms): from 35 s (16 k-points, spin-polarised) to 4.0 min (200 k-points) on 16 vCPUs (AMD EPYC), summing to 9.6 min.", "r²SCAN relaxation in a fixed cell, 9 runs (64 atoms, 16 k-points): from 24 s (4 steps) to 97 s (6 steps) on 16 vCPUs (AMD EPYC), summing to 7.2 min.", "Together these used 4.5 vCPU-hours.", "Its runs, timed or not, include those on the perfect crystal, but not any shared ones behind its elements' energies and its competing phases."]}}